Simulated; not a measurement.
{"formula": "BaPbF6", "space_group": "R-3m", "property": "effective masses", "method": {"name": "r²SCAN without spin–orbit coupling or phonons, as the bare bands' conductivity masses, averaged over each edge's carriers at 300 K", "program": "The DFT code and BoltzTraP2 26.3.1", "known_error": "We have no test on bands as narrow as its holes', whose masses depend strongly on the functional, and whose real carriers often hop as small polarons, while in our tests the electrons' masses of 12 semiconductors were 8% off HSE06's."}, "notes": ["A carrier's mass is the harmonic mean over directions.", "The distance to the next band is the least at one k-point, among the states within 0.1 eV of the edge.", "Spin–orbit coupling on its heavy atoms can change the masses markedly.", "The remaining notes are on the crystal's structure and ground state.", "A real form can lie above another if it is made at high pressure or temperature. DFT can also misrank two forms, as r²SCAN puts rutile above anatase, and hcp Co above bcc.", "The gap of a halide in r²SCAN is typically 25 to 35% too narrow, by our tests."], "caution": "The crystal's structure or ground state is in some doubt; see the notes after the results.", "structure": {"cell": {"a": 7.607, "c": 7.592}, "sites": [["Ba", "3a", 0, 0, 0], ["Pb", "3b", 0, 0, 0.5], ["F", "18h", 0.1213, 0.8787, 0.674]], "relaxed_in": "r²SCAN", "starting_structure": "a calculated one from the Materials Project"}, "values": {"electron_mass_mₑ": 0.76, "electron_masses_by_direction_mₑ": {"in the ab plane": 0.82, "along c": 0.67}, "electron_density_of_states_mass_mₑ": 0.74, "effective_density_of_conduction_states_at_300_K_per_cm3": 1.6e+19, "conduction_bottom_at": "Γ", "distance_to_the_next_conduction_band_eV": "over 5", "hole_mass_mₑ": 3.4, "hole_masses_by_direction_mₑ": {"in the ab plane": 2.4, "along c": 16}, "hole_density_of_states_mass_mₑ": 4.3, "effective_density_of_valence_states_at_300_K_per_cm3": 2.2e+20, "valence_top_at": "Γ", "distance_to_the_next_valence_band_eV": 0.17}, "ground_state": {"method": "r²SCAN", "program": "dft", "energy_above_hull_meV_per_atom": 12, "magnetic_order": "none"}, "notes_on_the_results": {"notes": ["Electrons, whose edge lies at Γ: 0.82 mₑ in the ab plane and 0.67 along c, with a harmonic mean of 0.76. Their density-of-states mass, with all bands and valleys, is 0.74 mₑ. At the edge's own wavevector, the next band lies 6.52 eV higher. Among the states within 0.1 eV of the edge, that vertical distance falls to about 6.22 eV.", "The remaining notes are on the crystal's structure and ground state.", "The crystal lies 12 meV per atom above another structure of this formula, one built by analogy with a form of BaSnF₆, in space group R-3."]}, "run_times": {"this_property": ["r²SCAN single point with band energies, 3 runs (8 atoms, 108 k-points): from 9 s (bands at 55 k-points) to 16 s (bands at 197 k-points) on 4 vCPUs (AMD EPYC), summing to 37 s.", "r²SCAN single point with band energies, 2 runs (8 atoms, 108 k-points, bands at 320 k-points): 5 to 7 s each on 16 vCPUs (AMD EPYC).", "BoltzTraP2, band interpolation and Boltzmann transport (8 atoms, 6 bands, 288 irreducible k-points): 6 s on 4 vCPUs (Intel Xeon).", "Together these used 6.1 vCPU-minutes."]}}